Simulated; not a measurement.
{"formula": "Ni", "space_group": "I4/mmm", "property": "magnetic moments under pressure", "method": {"name": "r²SCAN, from cells of slightly less and more volume with the shape and atoms relaxed, at 0 K", "program": "dft", "known_error": "In our tests of r²SCAN on three strongly magnetic metals, the net moment's fall with pressure was within 12% of the measured one in two of them, but three times too small in YFe₂, and in 29 crystals whose d ln m/d ln V was 1 or more, another meta-GGA found no magnetic order in half, and typically differed by a factor of two in the rest."}, "notes": ["The remaining notes are on the crystal's structure and ground state.", "r²SCAN can give a metal moments that are too large, or that the real one lacks, and can choose the wrong order."], "caution": "Some of these results are doubtful; see the notes after them.", "values": {"log_moment_slope_with_log_volume": 0.73, "hydrostatic_bulk_modulus_GPa": 213}, "measured": ["Measured on Ni (phase not stated): bulk modulus 183.6 GPa (single crystal, 300 K, cubic, derived from single-crystal elastic constants).", "Measured on Ni (Fm-3m): bulk modulus 177.3 GPa (293 K, unmagnetised, soft).", "Measured on Ni (fcc, Fm-3m): bulk modulus 180 GPa (approximate value)."], "structure": {"cell": {"a": 2.92, "c": 2.491}, "sites": [["Ni", "2a", 0, 0, 0]], "relaxed_in": "r²SCAN", "starting_structure": "a calculated one from the Alexandria database"}, "ground_state": {"method": "r²SCAN", "program": "dft", "energy_above_hull_meV_per_atom": 90, "magnetic_order": "ferromagnetic"}, "notes_on_the_results": {"notes": ["With 2% less and more volume (steps of 0.02 in ln V), and the shape and atoms relaxed, in the same magnetic order, the pressure changes by +4.47 and −4.04 GPa, which is a bulk modulus of 213 GPa. Each 1% of volume changes a by 0.38% and c by 0.25%.", "The integral of the spin density's size, which is 0.84 μB per atom, changes by −1.41% when squeezed and by +1.50% when stretched, so d ln m/d ln V is 0.73. The net moment changes by −0.007 and +0.008 μB per formula unit.", "In this method a strain lowers the structure's energy, so it is mechanically unstable, and these results are for it with its symmetry kept.", "The remaining notes are on the crystal's structure and ground state.", "The crystal lies 90 meV per atom above another structure of this formula, a measured one (COD 9013024) in space group Fm-3m."]}, "run_times": {"this_property": ["r²SCAN relaxation in a fixed cell, 5 runs (1 atom, 27×27×27 k-mesh, spin-polarised, 1 step): 22 to 25 s each on 4 vCPUs (Intel Xeon), summing to 2.0 min."]}}